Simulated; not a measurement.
{"formula": "V(BF4)2", "space_group": "C2/c", "property": "magnetic ordering temperature, exchange couplings and magnons", "method": {"name": "r²SCAN+U (U = 1 eV on V) fit to collinear orders' energies, with a classical Monte Carlo", "program": "The DFT code and UppASD 6.0.2", "known_error": "On oxides and fluorides with a U it was mostly too low, and came within a quarter of the measured ordering temperature for 7 of 9 in our first test but only 1 of 11 in a second, where it gave 0.1 to 2 times the measured one, and it was far too high for a ferromagnetic iodide."}, "notes": ["These values belong to the calculated collinear order, which may well not be the real one, and another order would have others.", "The couplings are from the energies of collinear orders, with the relaxed crystal held. 16 runs were made, in cells of up to 44 atoms. The k-meshes have 16 to 32 points.", "The model leaves out anisotropy, which can hold a collinear order against a small gain.", "The Curie–Weiss temperature is much rougher than an ordering temperature, and can have the wrong sign where couplings compete.", "A coupling's neighbours are the number of such pairs that an atom of its first site has, on average.", "With the same couplings, quantum spins S would have mean-field and Curie–Weiss temperatures (S + 1)/S times as large as these classical ones.", "With a U the couplings and magnons may still be too strong. Classical spins order too low, which can hide that in the temperature.", "The remaining notes are on the crystal's structure and ground state.", "In our tests on five chlorides and bromides, the gap in r²SCAN with a U was up to 1.5 eV too narrow. We have tested no fluoride, whose gap may be several eV too narrow.", "r²SCAN+U can choose the wrong magnetic order, or give one to a crystal that really has none."], "caution": "Some of these results are doubtful; see the notes after them.", "values": {"curie_temperature_K": null, "mean_field_temperature_K": null, "curie_weiss_temperature_K": 0.26, "model_keeps_the_order": false, "magnon_bandwidth_meV": null, "mean_spins_with_what_they_induce_μB": {"V": 3.0}, "chief_couplings": [{"pair": "V–V", "distance_Å": 4.93, "neighbours": 2, "J_meV": 0.05}, {"pair": "V–V", "distance_Å": 5.27, "neighbours": 2, "J_meV": -0.07}, {"pair": "V–V", "distance_Å": 6.33, "neighbours": 4, "J_meV": 0.03}, {"pair": "V–V", "distance_Å": 7.01, "neighbours": 2, "J_meV": 0.0}, {"pair": "V–V", "distance_Å": 7.98, "neighbours": 2, "J_meV": 0.0}, {"pair": "V–V", "distance_Å": 8.83, "neighbours": 4, "J_meV": 0.0}]}, "structure": {"cell": {"a": 9.981, "b": 7.797, "c": 9.245, "beta": 121.08}, "sites": [["V", "4e", 0, 0.1617, 0.25], ["B", "8f", 0.219, 0.0577, 0.6508], ["F", "8f", 0.1244, 0.1731, 0.5149], ["F", "8f", 0.1408, 0.0315, 0.7408], ["F", "8f", 0.1394, 0.3555, 0.2393], ["F", "8f", 0.2427, 0.0904, 0.0931]], "relaxed_in": "r²SCAN+U (U = 1 eV on V)", "starting_structure": "a guess, made by putting other elements into another crystal's structure, and relaxing or resizing it with learned potentials"}, "ground_state": {"method": "r²SCAN+U", "program": "dft", "energy_above_hull_meV_per_atom": 0, "magnetic_order": "ferromagnetic", "kind_of_order_is_decided_in_this_method": false}, "notes_on_the_results": {"notes": ["They are fitted to E = −Σ J e·e over pairs of unit vectors, so a positive J favours parallel spins. There are 7 couplings, out to 8.8 Å, which take in those of longer bonds. Of the couplings, 1 is too small to tell from none, and taken as none. The fit has no separate term for one bond within that reach, at 8.48 Å, so its coupling is either missing or taken in by others. The fit misses the energies by 0.00 meV per spin, where those energies span 0.26 meV per spin. One of the orders lies 0.05 meV per spin below the calculated order.", "All of one atom's couplings add up to: V +0.07 meV.", "Cooled in UppASD, the model ends in a spiral with a period of about 7.6 Å, 0.06 meV per spin below this order. That gain is 64.3% of the cooled state's energy. In that state the V–V pairs at 4.93 Å that are parallel in this order have a mean cosine of +0.03, and the V–V pairs at 5.27 Å that are parallel in this order have a mean cosine of −0.76.", "In a classical Monte Carlo (UppASD) the cooled state orders at 0.27 K, against 0.71 K in mean field. Since that state isn't the collinear order that was calculated, neither of its temperatures is given as a value.", "The remaining notes are on the crystal's structure and ground state.", "The crystal's relaxation moved far from the starting structure.", "The magnetic order is undecided, since the lowest states are too close to rank with confidence.", "The gap depends on the order: in r²SCAN+U and on the same k-points, another state, with opposed spins and no net moment, has a gap that is 0.06 eV wider."]}, "run_times": {"this_property": ["r²SCAN+U single point, 2 runs (22 atoms, 32 k-points, spin-polarised): 32 to 46 s each on 4 vCPUs (Intel Xeon).", "r²SCAN+U single point, 14 runs (44 atoms, spin-polarised): from 13 s (16 k-points) to 41 s (24 k-points) on 16 vCPUs (Intel Xeon), summing to 5.4 min.", "UppASD, classical Heisenberg Monte Carlo temperature scan with the model's ground state (2 spins and 16 couplings per cell, supercells of some thousands of spins): 32 s on 16 vCPUs (AMD EPYC).", "Together these used 1.7 vCPU-hours."]}}